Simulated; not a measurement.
{"formula": "Rb4PuF10", "space_group": "P4/m", "property": "relaxed structure and formation energy", "method": {"name": "r²SCAN", "program": "dft", "known_error": "On compounds of Pa to Cm in our tests, with or without rVV10, it missed over 50 measured formation enthalpies by 0.07 to 0.08 eV per atom and 147 volumes by 2.2% on average."}, "notes": ["A learned potential took the relaxation's first steps, and DFT finished it. No distortion of lower symmetry was looked for, except any that an order of spins or orbitals brings, so the crystal may be unstable against one.", "The values with spin–orbit coupling rest on a further run, with no atom moved and the spins started along c. All the others leave it out. With Pa to Cm we haven't tested the coupling's effect on the formation energy against measurement, and it can differ much between functionals and between programs.", "The hull is built from a list of measured and predicted phases of these elements, in the same method. Most of those were relaxed by a learned potential and then loosely by DFT, which in a few left the potential's cell as it was.", "In our tests the cohesive energies of Th to Cm missed by up to 1 eV per atom.", "The density takes Pu's mass number as 244.", "A label such as Rb1 counts that element's sites, in the structure's order.", "The formation energy is relative to bcc Rb, distorted δ-Pu (not its usual form, antiferromagnetic in r²SCAN, unlike the real metal) and F₂ molecules.", "A partly filled 5f shell has several states in r²SCAN, and a calculation can end in one that is up to 0.1 eV per atom above the lowest, with another gap and another ranking of the magnetic orders. An order of the 5f electrons can distort a crystal far more here than it really does: in our tests it strained a cubic one by 3.5%.", "The moments on plutonium are the spins alone, without the orbital moment, which opposes the spin and is usually as large or larger. The real moments on plutonium, and their order, may be quite different, or they may vanish.", "Plutonium has no stable isotope, so this crystal is radioactive.", "With spin–orbit coupling a gap in r²SCAN is usually too narrow, so it needn't be nearer the real one than the gap without.", "r²SCAN can choose the wrong magnetic order, or give one to a crystal that really has none."], "caution": "Some of these results are doubtful; see the notes after them.", "structure": {"cell": {"a": 9.883, "c": 6.032}, "sites": [["Rb", "4j", 0.1967, 0.4057, 0], ["Rb", "4k", 0.1293, 0.7258, 0.5], ["Pu", "1a", 0, 0, 0], ["Pu", "1d", 0.5, 0.5, 0.5], ["F", "4i", 0, 0.5, 0.3346], ["F", "8l", 0.0638, 0.1698, 0.2055], ["F", "8l", 0.3425, 0.5875, 0.2901]], "relaxed_in": "r²SCAN", "before_relaxation": {"source": "a calculated one from the Alexandria database", "space_group": "I4/m", "cell": {"a": 10.009, "c": 6.267}, "sites": [["Rb", "8h", 0.1981, 0.4004, 0], ["Pu", "2a", 0, 0, 0], ["F", "4d", 0, 0.5, 0.25], ["F", "16i", 0.084, 0.1552, 0.1991]]}}, "values": {"formation_energy_eV_per_atom": -3.036, "energy_above_hull_meV_per_atom": 19, "cohesive_energy_eV_per_atom": 4.04, "band_gap_eV": 1.29, "gap_is_direct": false, "least_direct_gap_eV": 1.31, "density_g_per_cm3": 4.37, "volume_Å3_per_atom": 19.64, "magnetic_order": "ferromagnetic", "kind_of_order_is_decided_in_this_method": false, "net_moment_μB_per_formula_unit": 2.0, "formation_energy_with_spin_orbit_eV_per_atom": -3.058, "band_gap_with_spin_orbit_eV": 1.13, "dimensions_of_bonding": 3, "is_polar": false, "nearest_neighbours_Å": {"F–F": 1.99, "Pu–F": 2.18, "Rb–F": 2.76}, "neighbours": {"Rb1": "8 F (2 at 2.83, 2 at 2.89 and 4 at 2.95 Å) [distorted RbF₈ cube]", "Rb2": "8 F (4 at 2.76, 2 at 2.80 and 2 at 2.81 Å)", "Pu1 and Pu2": "8 F at 2.18 Å [PuF₈ cube]", "F1": "1 F at 1.99 Å and 4 Rb (2 at 2.76 and 2 at 2.95 Å)", "F2 and F3": "1 Pu at 2.18 Å and 3 Rb at 2.76 to 2.95 Å"}, "lowest_mixture_of_other_formulas": [{"formula": "Rb3PuF8", "space_group": "I4/mmm", "share_of_atoms": 0.8, "formation_energy_eV_per_atom": -3.309, "structure_is_from": "OQMD"}, {"formula": "RbF2", "space_group": "I4/mmm", "share_of_atoms": 0.2, "formation_energy_eV_per_atom": -2.038, "structure_is_from": "Alexandria"}], "energy_above_that_mixture_meV_per_atom": 19}, "notes_on_the_results": {"notes": ["The crystal's relaxation began in space group I4/m with 15 atoms in the primitive cell, and didn't keep that symmetry.", "Another structure of this formula, one from Alexandria in space group I4/m, lies 22 meV per atom above the crystal.", "The magnetic order is undecided, since the lowest states are too close to rank with confidence.", "The band gap is indirect, from M to Z. Both edges of the gap belong to the majority spin. The least direct gap within one spin lies at R. r²SCAN puts the filled 5f levels of plutonium too high and the empty ones too low, so the real gap may be much wider than r²SCAN's, as it was by 1.5 to 2 eV in our tests of three dioxides."]}, "run_times": {"relaxation_and_ground_state": ["The learned potential PET-OMat, first guess at the structure, which DFT may not use (15 atoms): 9 s on 4 vCPUs (Intel Xeon).", "r²SCAN single point, 8 runs (15 atoms): from 19 s (45 k-points, spin-polarised, light settings) to 50 s (80 k-points, spin-polarised, light settings) on 4 vCPUs (AMD EPYC), summing to 4.3 min.", "r²SCAN single point, 12 runs (spin-polarised): from 41 s to 3.6 min (both of those: 30 atoms, 40 k-points, light settings) on 16 vCPUs (AMD EPYC), summing to 20 min.", "r²SCAN relaxation, 2 runs (spin-polarised): 1.9 min (15 atoms, 160 k-points, 7 steps) and 3.3 min (30 atoms, 72 k-points, 5 steps) on 16 vCPUs (AMD EPYC).", "r²SCAN relaxation (30 atoms, 72 k-points, spin-polarised, 19 steps): 49 min on 32 vCPUs (Intel Xeon).", "r²SCAN single point with band energies, 3 runs (30 atoms, spin-polarised): from 36 s (12 k-points, bands at 13 k-points) to 63 s (72 k-points, bands at 32 k-points) on 16 vCPUs (AMD EPYC), summing to 2.7 min.", "r²SCAN+SOC single point with band energies, 2 runs (30 atoms, 12 k-points): 3.8 min (bands at 13 k-points) and 19 min (with a search for the band edges over many further k-points) on 16 vCPUs (AMD EPYC).", "Together these used 40 vCPU-hours."]}}